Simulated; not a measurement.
{"film": "amorphous In–Ga–Zn oxide (In:Ga:Zn = 2:3:1)", "defect": "two H in an oxygen vacancy", "method": "Plane-wave PAW DFT in VASP 6.6.1, with the potentials In_d, Ga_d_GW, Zn, O and H, at 450 eV, in a periodic amorphous cell of about 72 metal atoms, made self-consistent at the one k-point (¼, ¼, ¼). Each run begins with a rough one in PBEsol, which in a charged cell gives a BRMIX warning, as it starts from neutral atoms. Every run is a single point at a structure that r²SCAN relaxed in our DFT code, in a cell that a learned potential had quenched. A defect's structure is a minimum from a search about one site. It needn't be the lowest there, nor its charge the stable one. The cell has one defect for about 100 O, and a uniform background cancels any charge. Its O are matched to the perfect film's by the least movement, which also names any vacant site, and a distance from the defect is from the nearest of that site and its H. r²SCAN and LAK are meta-GGAs, and HSE06 is a screened hybrid. A quadrupole coupling, as NMR sees it, is C_Q = eQV_zz/h, where V_zz is the largest principal value in size of the electric field gradient at the nucleus, with the atoms at rest and no spin. η is that tensor's asymmetry, from 0 to 1, and near 1 the sign of C_Q means little. Q is 2.85783 for ²H, −25.58 for ¹⁷O, 772 for ¹¹⁵In, 107 for ⁷¹Ga and 122 for ⁶⁷Zn, in mb (Pyykkö, Mol. Phys. 116, 1328, 2018), the last good to 8%. The cores are frozen, so their polarisation is left out. The atoms described are any H, any hydroxyl's O, the nearest metal to any H on metal and, where electrons are trapped, the nearby metal or pair of metals whose spheres gain most s electrons in r²SCAN. Beside an H, those must also match the metals that hold the electrons in our DFT code. If that leaves no O or no metal, the most changed one is added, which is that within 4 Å whose 1s level the defect moves most, up or down. In, Ga and Zn count as bonded to O within 2.65, 2.35 and 2.5 Å, and to H within 2.45, 2.2 and 2.25, and H to O within 1.3.", "film's_making": "The film is modelled by 8 cubic, periodic and stoichiometric cells of 174 atoms, with no surface and no hydrogen of their own. A learned potential cooled each from a melt, at 10 K/ps from 1,900 to 700 K, at no pressure. r²SCAN relaxed the cells to zero pressure, though a cube keeps a shear stress of about 1 GPa, and aged them: it put a vacancy (neutral, and +2) or a proton at each O, or a hydride beside each metal atom, relaxed, undid that and relaxed again, and kept any form that was over 0.04 eV lower with no O–O or metal–metal bond. A wider search can still find lower ones. A sputtered or ALD film isn't made so, and its structure may differ.", "known_errors": "Against PySCF's r²SCAN with all electrons in 11 small molecules, the gradients at In, Ga and Zn were on average 10 to 12% too small with the usual potentials, and 2 to 4% with semicore ones, which free the next s and p shells. With either they were about 4% too small at O, and 3% too large at H. In four cells of amorphous InGaZnO₄, semicore potentials raised In's by 10%, Ga's by 9% and Zn's by 4%. No value here is corrected for that. In five defects' cells with the usual potentials, a cutoff of 600 eV or four k-points moved an element's in r²SCAN by under 1% on average. No larger cell was tried, and no second code has repeated a film.", "lab_check": "Against seven measured couplings of Zn, Ga and O in crystalline oxides and hydroxides, r²SCAN's median miss was 20%, which misses our bar of 15%, LAK's 20% and HSE06's 18%. r²SCAN's were 20 to 26% too small at three Ga, 43% at the one Zn, and up to 17% too large at three O. With semicore potentials, which we tried afterwards, its median miss was 18%. We found none at In or H, or in a film.", "series": "Quadrupole couplings: pairs of H in oxygen vacancies in amorphous In–Ga–Zn oxide (In:Ga:Zn = 2:3:1)", "cell": {"name": "cell 6, site 72", "atoms_with_no_defect": "In24 Ga36 Zn12 O102", "side_Å": 13.13, "film's_density_g/cm³": 5.81}, "charge": "0", "hydrogen_is": "two H on metals", "metals_about_the_vacant_site_in_the_perfect_film": "InGa2", "atoms_within_4_Å_of_the_defect_or_described_below,_by_their_numbers_in_this_cell,_xyz_in_Å": "the vacant site: -1.23 -1.19 -1.16; H 173: 0.00 0.00 0.00; H 174: -1.35 -1.45 -1.48; Ga 46: -1.58 -0.58 -2.81; In 20: 1.43 0.60 0.98; In 16: 0.76 -1.86 -0.61; O 85: -0.83 -2.73 0.65; Ga 54: -2.65 -2.72 0.12; O 140: 2.18 -0.31 -1.17; O 147: -0.94 -0.15 2.41; O 159: 1.30 -1.49 1.69; O 116: -2.17 1.10 -2.33; O 149: -3.07 -1.25 -3.68; O 166: 0.37 2.05 -1.89; O 151: 1.01 -2.58 -2.57; O 114: -3.52 -3.29 -1.36; O 78: -0.08 -0.59 -3.89; Ga 47: -4.28 -2.01 -2.48; Ga 42: -0.47 -1.97 2.49; O 167: 1.82 2.72 0.53; O 142: -3.82 -1.61 1.02; O 143: -4.66 -0.41 -1.60; O 162: 1.26 1.43 2.96; In 15: 1.51 0.94 -3.19; Ga 43: 0.96 3.46 -0.89; Ga 41: -1.46 2.80 -2.04; Ga 32: 0.99 -2.26 -4.37; O 139: 3.61 0.84 1.08", "nuclei": [{"nucleus": "²H of atom 173", "is": "an H on metal", "neighbours_(and_how_many_O_each_metal_has)": "In at 1.83 Å (5 O), In at 2.10 Å (5 O); nearest O at 2.49 and 2.59 Å", "C_Q_MHz": {"r²SCAN": 0.037, "LAK": 0.039, "HSE06": 0.038}, "η": {"r²SCAN": 0.66, "LAK": 0.65, "HSE06": 0.67}}, {"nucleus": "²H of atom 174", "is": "an H on metal", "neighbours_(and_how_many_O_each_metal_has)": "Ga at 1.61 Å (3 O), In at 2.32 Å (5 O); nearest O at 2.54 and 2.80 Å", "C_Q_MHz": {"r²SCAN": 0.07, "LAK": 0.073, "HSE06": 0.071}, "η": {"r²SCAN": 0.25, "LAK": 0.27, "HSE06": 0.26}}, {"nucleus": "¹⁷O of atom 140", "is": "the most changed O within 4 Å", "neighbours_(and_how_many_O_each_metal_has)": "Ga at 1.84 Å (4 O), In at 2.17 Å (5 O), In at 2.45 Å (5 O), In at 2.47 Å (6 O)", "from_the_defect_Å": 2.49, "in_the_perfect_film": "Ga at 1.89 Å (4 O), In at 2.18 Å (6 O), In at 2.19 Å (5 O)", "moved_from_there_Å": 0.3, "in_the_perfect_film_in_r²SCAN": {"C_Q_MHz": -3.57, "η": 0.16}, "C_Q_MHz": {"r²SCAN": 2.6, "LAK": 2.5, "HSE06": 2.69}, "η": {"r²SCAN": 0.83, "LAK": 0.86, "HSE06": 0.81}}, {"nucleus": "¹¹⁵In of atom 20", "is": "the nearest metal to an H on metal", "neighbours": "O at 2.15, 2.20, 2.21, 2.21 and 2.45 Å; H at 1.83 Å; nearest metal In at 3.00 Å", "from_the_defect_Å": 1.83, "in_the_perfect_film": "O at 2.11, 2.13, 2.13, 2.18 and 2.19 Å; nearest metal Ga at 2.95 Å", "moved_from_there_Å": 0.31, "in_the_perfect_film_in_r²SCAN": {"C_Q_MHz": 317, "η": 0.25}, "C_Q_MHz": {"r²SCAN": -267, "LAK": -266, "HSE06": -281}, "η": {"r²SCAN": 0.27, "LAK": 0.27, "HSE06": 0.27}}, {"nucleus": "⁷¹Ga of atom 46", "is": "the nearest metal to an H on metal", "neighbours": "O at 1.84, 1.85 and 1.85 Å; H at 1.61 Å; nearest metal Ga at 3.08 Å", "from_the_defect_Å": 1.61, "in_the_perfect_film": "O at 1.83, 1.84, 1.85 and 1.85 Å; nearest metal Ga at 3.14 Å", "moved_from_there_Å": 0.08, "in_the_perfect_film_in_r²SCAN": {"C_Q_MHz": -8.6, "η": 0.53}, "C_Q_MHz": {"r²SCAN": 7.1, "LAK": 7.0, "HSE06": 7.1}, "η": {"r²SCAN": 0.37, "LAK": 0.41, "HSE06": 0.45}}], "other_atoms_within_4_Å": {"columns": "the atom (and its neighbours), its distance from the defect in Å, C_Q in MHz in the perfect film in r²SCAN, the same here in r²SCAN, LAK and HSE06, and η here in r²SCAN", "rows": ["In 16 (5 O and 2 H, was 6 O) 2.10 119 175 176 184 0.43", "O 85 (InGa2Zn) 2.41 2.61 -1.88 -1.86 -1.93 0.62", "Ga 54 (4 O) 2.42 22.0 27.7 28.1 28.8 0.45", "O 147 (InGa2) 2.59 3.76 4.72 4.60 4.77 0.27", "O 159 (In2Ga2) 2.60 2.97 2.31 2.22 2.45 0.69", "O 116 (InGa2) 2.74 4.30 4.36 3.94 4.61 0.90", "O 149 (Ga3) 2.80 5.88 5.61 5.26 5.75 0.12", "O 166 (InGa2) 2.81 4.58 5.20 4.84 5.38 0.50", "O 151 (InGa2) 2.84 4.45 4.48 4.11 4.71 0.81", "O 114 (InGa2) 2.84 6.07 5.42 5.08 5.58 0.63", "O 78 (In2Ga2) 2.86 -3.53 -3.53 -3.40 -3.60 0.85", "Ga 47 (4 O) 3.14 8.7 9.0 9.1 9.3 0.24", "Ga 42 (5 O) 3.21 12.6 18.1 18.0 18.7 0.27", "O 167 (InGa2) 3.32 3.74 2.85 2.65 2.99 0.63", "O 142 (InGa2) 3.41 6.27 6.07 5.77 6.20 0.38", "O 143 (InGa2) 3.47 4.96 4.97 4.67 5.14 0.48", "O 162 (In2GaZn) 3.52 -2.85 -2.50 -2.35 -2.67 0.39", "In 15 (6 O, was 5 O) 3.65 -296 -323 -322 -340 0.36", "Ga 43 (4 O) 3.70 18.8 16.0 16.0 16.6 0.50", "Ga 41 (5 O) 3.75 -10.7 -10.4 -10.5 -10.7 0.23", "Ga 32 (5 O) 3.81 -36.7 -34.3 -34.7 -35.7 0.51", "O 139 (In2Ga) 3.86 4.28 4.90 4.60 5.13 0.51"]}, "run_times": ["r²SCAN ground state, with core levels and field gradients, in VASP, 2 runs (174 to 175 atoms): 623 to 817 s each on 16 vCPUs (Intel Xeon).", "LAK ground state, with core levels and field gradients, in VASP (175 atoms): 863 s on 16 vCPUs (AMD EPYC).", "HSE06 ground state, with core levels and field gradients, in VASP (175 atoms): 3,542 s on 16 vCPUs (AMD EPYC)."]}